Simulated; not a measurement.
{"formula": "Hg2Ge2AsP3", "space_group": "C2", "property": "point defect", "of": {"defect": "Li on Hg's site"}, "method": {"name": "HSE06 supercell at one k-point, with the atoms held where r²SCAN left them after a search in PBEsol, and corrected for its size", "program": "VASP 6.6.1, with our DFT code for the band gap and the permittivities, and pydefect 0.10.1 for the correction", "known_error": "Only two deep acceptors' levels were checked, which were 0.06 and 0.13 eV deeper than measured; those tests had no host whose gap r²SCAN closes."}, "notes": ["A shallow level's depth isn't the hybrid's own, since the model takes its mass and permittivity from the study in r²SCAN.", "The remaining notes are on the crystal's structure and ground state.", "The ground state's two gaps alone don't show whether spin–orbit coupling has inverted the bands."], "caution": "Some of these results are doubtful; see the notes after them.", "values": {"host_band_gap_eV": 0.49, "stable_charges": [0, -1], "transition_levels": [{"charges": "0/-1", "above_valence_band_eV": 0.0, "below_conduction_band_eV": 0.49, "kind": "shallow acceptor"}]}, "structure": {"cell": {"a": 12.421, "b": 5.773, "c": 5.803, "beta": 117.37}, "sites": [["Hg", "4c", 0.1303, 0, 0.8684], ["Ge", "4c", 0.1263, 0.4854, 0.38], ["As", "2a", 0, 0.7164, 0], ["P", "2b", 0, 0.2701, 0.5], ["P", "4c", 0.2494, 0.2365, 0.282]], "relaxed_in": "r²SCAN", "starting_structure": "a calculated one from the Open Quantum Materials Database"}, "ground_state": {"method": "r²SCAN", "program": "our DFT code", "energy_above_hull_meV_per_atom": 22, "magnetic_order": "none"}, "notes_on_the_results": {"notes": ["Charges from +1 to −1 were calculated, in a supercell of 48 atoms whose images lie 10.7 Å apart. There, at one mean-value k-point, away from Γ, VASP relaxed ten defect structures with PBEsol, and then, with r²SCAN, the best at each charge that the defect held. A relaxation stops, often at its first step in the second functional, once it is predicted to gain under 4 meV more in the first or 8 meV in the second, and that gain is counted. One that runs out of steps may have up to 50 meV left. The size correction (after Kumagai and Oba) uses a static permittivity of 19 to 21 by axis, from our DFT code's perturbation theory with r²SCAN. That functional gives this crystal a direct gap of only 0.09 eV, so the permittivity is a rough one, from a coarse k-mesh that avoids the points of high symmetry.", "VASP then ran HSE06 on two of the defect's structures and on the perfect cell, with the atoms held. Those are the states that were stable in r²SCAN or might become so, and the hybrid hasn't tested any other charge. The valence-band top is the perfect cell's highest level, moved by r²SCAN's step from its k-point to the true top, and the gap of 0.5 eV is HSE06's by our DFT code. Spin–orbit coupling is left out, and may narrow that gap by up to a few tenths of an eV.", "As the Fermi level rises through the gap, the defect's charge goes from 0 to −1. (0/−1) is shallow: no deeper state of its hole was found, and a hydrogen-like model with a calculated band mass of 0.21 free-electron masses binds it by under 0.01 eV. No positive state was found to be stable in the gap.", "Counting from the valence-band top, the study from r²SCAN's energies, in the same gap, has (0/−1) shallow, under 0.01 eV from the valence-band top by a hydrogen-like model.", "At a charge of −1, it has 3 P at 2.45 Å and 1 As at 2.53 Å, where Hg had 3 P at 2.55 Å and 1 As at 2.65 Å.", "In HSE06 some of the charge is in a band at a charge of 0, so that state is left out.", "These further numbers aren't settled. A state at a charge of 0 isn't counted, since some of the charge is in a band. If it is counted, then by HSE06's own states, at 0 and −1, (0/−1) lies 0.14 eV inside the valence band. The energy of so spread a hole depends on the cell. At its one k-point, the perfect crystal's highest filled level lies 0.36 eV below the valence-band top, and the hole gains up to 0.12 eV by exchange with itself.", "With so narrow a gap in r²SCAN the bands are far from parabolic, so the band mass is rough, and so is a shallow level's depth. Only the nearest neighbours are listed, so longer bonds may be left out.", "The remaining notes are on the crystal's structure and ground state.", "In r²SCAN, a gap as narrow as this crystal's is often half the real one, or less."]}, "run_times": {"this_property": ["Our DFT code, r²SCAN single point (8 atoms, 48 k-points): 9 s on 4 vCPUs (Intel Xeon Platinum 8488C).", "Our DFT code, HSE06 single point (8 atoms, 75 k-points): 58 s on 16 vCPUs (AMD EPYC).", "Our DFT code, HSE06 single point with band energies (8 atoms, 75 k-points, bands at 5 k-points): 1.8 min on 16 vCPUs (AMD EPYC).", "Our DFT code, r²SCAN single point with band energies (8 atoms, 5×5×5 k-mesh, bands at 4 k-points): 12 s on 4 vCPUs (AMD EPYC).", "Our DFT code, r²SCAN DFPT permittivity and Born charges with their ground state (8 atoms, 50 k-points): 1.9 min on 16 vCPUs (AMD EPYC).", "Our DFT code, r²SCAN DFPT Γ-point phonons with their ground state (8 atoms, 50 k-points): 11 min on 16 vCPUs (AMD EPYC).", "pydefect, finite-size charge corrections, 10 runs: 2 to 3 s each on 4 vCPUs (AMD EPYC), summing to 23 s.", "Its runs, timed or not, include those on the perfect crystal, and the semilocal search for the defect's structures."]}}